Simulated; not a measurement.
{"formula": "YGe0.733Si0.267", "space_group": "Cmcm", "property": "random alloy", "of": {"alloy": "YGe1-xSix", "x": 0.267}, "method": {"name": "r²SCAN on a special quasirandom cell of 60 atoms, at 0 K and without the entropy of mixing", "program": "The DFT code, and icet 4.0 for the arrangement", "known_error": "We have no test on such alloys, and in our tests on eight alloys of two metals, the mixing energy missed the measured or fitted one by 17 meV per atom on average, and by 48 in Cu–Au."}, "notes": ["Neither end member was found to have moments, and the cell was calculated without spin.", "Our list of phases has no other structure of this formula, so none was compared."], "structure": {"cell": {"a": 4.29, "b": 10.682, "c": 3.918}, "sites": [["Y", "4c", 0, 0.1391, 0.25], [{"Ge": 0.733, "Si": 0.267}, "4c", 0, 0.4179, 0.25]], "relaxed_in": "r²SCAN", "starting_structure": "one between the relaxed YGe and YSi, both begun in the structure of YGe, which is a calculated one from the Materials Project"}, "values": {"mixing_energy_meV_per_atom": 3.3, "interaction_parameter_eV_per_shared_site": 0.034, "formation_energy_eV_per_atom": -0.953, "density_g_per_cm3": 5.54, "volume_Å3_per_atom": 22.44, "volume_above_vegards_law_percent": -0.1}, "ground_state": {"method": "r²SCAN", "program": "dft", "energy_above_hull_meV_per_atom": 3}, "notes_on_the_results": {"notes": ["The mixing energy takes the end members on the cell's own k-points, and would be 3.6 meV per atom with them on their usual meshes. In our tests on small cells of metals, the k-points left errors of up to 4 meV per atom in the mixing energy.", "The structure is the supercell's average, in YGe's symmetry, and the atoms lie up to 0.07 Å from its sites. A learned potential took the relaxation's first steps, and DFT finished it.", "The formation energy is relative to hcp Y (ferromagnetic in r²SCAN, unlike the real metal; the moments lower it by about 40 meV per atom), diamond Si and diamond Ge."]}, "run_times": {"this_property": ["r²SCAN single point, 20 runs: from 4 s (4 atoms, 420 k-points, light settings) to 14 s (8 atoms, 210 k-points, spin-polarised, light settings) on 4 vCPUs, summing to 3.1 min.", "r²SCAN single point, 7 runs: from 5 s (8 atoms, 256 k-points, spin-polarised, light settings) to 3.7 min (60 atoms, 80 k-points) on 16 vCPUs (AMD EPYC), summing to 4.6 min.", "r²SCAN relaxation, 2 runs (4 atoms, 5 steps): 6 s (448 k-points) and 10 s (400 k-points) on 4 vCPUs (AMD EPYC).", "r²SCAN relaxation, 3 runs (5 steps): from 12 s (4 atoms, 2,496 k-points) to 3.4 min (60 atoms, 36 k-points) on 16 vCPUs (AMD EPYC), summing to 3.8 min.", "r²SCAN single point with band energies, 2 runs (4 atoms, 480 k-points, bands at 401 k-points): 8 to 10 s each on 4 vCPUs (AMD EPYC).", "The learned potential PET-MAD, first guess at the structure, which DFT may not use (4 atoms): 14 s on 4 vCPUs (AMD EPYC).", "The learned potential PET-MAD, relaxations of the shaken end members, with the choice of their supercell (60 atoms): 24 s on 4 vCPUs (AMD EPYC).", "icet and the learned potential PET-MAD, search for a special quasirandom structure, and its relaxation to start DFT from (60 atoms): 19 s on 4 vCPUs (AMD EPYC).", "Together these used 2.5 vCPU-hours.", "Its runs, timed or not, include those on its pure end members."]}}